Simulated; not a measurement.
{"formula": "PtCuZn2", "space_group": "I4/mmm", "property": "optical response and colour of a metal", "method": {"name": "r²SCAN", "program": "dft", "known_error": "In our tests on 21 metals, its reflectance near 633 nm missed the measured one by 4 percentage points in the median, but by 19 to 28 in copper, TiN and AuAl₂, and in an earlier test by 38 in VN."}, "notes": ["The spectrum is that of independent particles, without local fields or spin–orbit coupling. The free electrons' damping isn't calculated, but taken as 0.1 eV. The transitions between bands are smeared by 0.1 eV, and their lifetimes, which would smooth peaks and dips, are left out.", "A reflectance is a flat surface's at normal incidence, and the colour is that of its mirror reflection in daylight. They and ε are means over polarisations. The film is free-standing and has that mean ε, and the sunlight is AM1.5G. The sphere is far smaller than the wavelength, and a value for a range is a mean over photon energy. The dip is the lowest clear local minimum from 390 to 750 nm, and its place is only rough.", "r²SCAN puts the filled d bands of Cu too high, so any transitions from them begin too low, in a true metal by some tenths of an eV.", "The lowest plasmon is taken as the first energy at which ε₁ rises through zero with an ε₂ under 2, or under 5 if that zero is sharp. The strongest peak of energy loss can lie far higher. Over 8 eV ε₁ often grazes zero, so the plasmon can be many eV wide, and another zero could have counted. Its energy hasn't been tested against measurement."], "structure": {"cell": {"a": 3.816, "c": 7.358}, "sites": [["Pt", "2a", 0, 0, 0], ["Cu", "2b", 0, 0, 0.5], ["Zn", "4d", 0, 0.5, 0.25]], "relaxed_in": "r²SCAN", "starting_structure": "a calculated one from the Alexandria database"}, "values": {"unscreened_plasma_energy_of_free_electrons_eV": 7.56, "least_unscreened_plasma_energy_over_polarisations_eV": 6.71, "polarisation_of_plasmon_and_onset": "along c", "lowest_plasmon_eV": 15.19, "interband_onset_eV": null, "reflectance_percent": {"450 nm": 44, "550 nm": 66, "633 nm": 75, "650 nm": 76}, "permittivity_at_633_nm": {"ε1": -13, "ε2": 9.8}, "dip_in_reflectance": {"wavelength_nm": 410, "reflectance_percent": 38}, "interband_ε2": {"0.5 eV": 34, "0.75 eV": 31, "1 eV": 36, "1.25 eV": 23, "1.5 eV": 15, "2 eV": 8.8, "3 eV": 8.0, "5 eV": 7.4}, "plasmonic_quality_−ε1/ε2_at_633_nm": 1.3, "colour_CIELAB": {"L*": 85, "a*": 0, "b*": 20, "C*": 21}, "sunlight_absorbed_by_an_opaque_piece_percent": 27, "daylight_through_a_10_nm_film_percent": 40, "width_of_hyperbolic_range_eV": 0.0, "absorption_of_a_small_sphere_in_water_um2_per_um3": {"400 to 700 nm": 26, "700 to 1350 nm": 2.8}, "mean_interband_ε2_from_800_to_2500_nm": 28}, "ground_state": {"method": "r²SCAN", "program": "dft", "energy_above_hull_meV_per_atom": 0, "magnetic_order": "none"}, "notes_on_the_results": {"notes": ["The free electrons' plasma energy is 7.56 eV (6.7 across c and 9.0 along c). The plasmon is given for light polarised along c, where the crystal conducts best. That polarisation's ε₁ first rises through zero at 3.00 eV, but with an ε₂ of 7.3 that is too damped to count as a plasmon. The lowest zero that is sharp, or has little loss, is the plasmon at 15.19 eV.", "Up to 8 eV, the mean ε₂ of the transitions between bands has a local peak of 10 at 3.5 eV. For light polarised along c, the ε₂ of the transitions between bands is already over 1 at 0.3 eV, the lowest energy that is looked at, so no onset is given. A clear window, in which it stays under 1 just above the plasmon, is looked for only where the plasmon lies under 5 eV.", "At 633 nm, by axis, ε is −12 + 12i across c and −16 + 5.3i along c. Depending on the polarisation, it reflects 69% across c and 86% along c, a contrast of 17 points.", "Between 0.5 and 5 eV, a small sphere of it in water absorbs with its most prominent peak at 2.64 eV, where its cross-section for each volume is 38 μm² per μm³ and ε is −3.4 + 6.9i for the polarisation that absorbs most. By 5 eV that cross-section has risen further, to 66. The sphere's plasmon needs ε₁ near −3.5 and a small ε₂.", "From 3.32 eV to 3.43 eV, ε₁ is negative for one polarisation and positive for another. But to count as hyperbolic it has to be larger in size than ε₂ in both, and no such range is 0.05 eV wide. Within that stretch it comes nearest at 3.33 eV, where ε is 0.06 + 9.7i across c and −0.12 + 11i along c."]}, "run_times": {"this_property": ["r²SCAN single point with independent-particle optics (4 atoms, 1,024 k-points, 23 empty bands): 3.2 min on 4 vCPUs (AMD EPYC)."]}}